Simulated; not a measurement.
{"what": "The passage of one In atom through graphene with a six-atom hole (one ring) whose 6 rim atoms are replaced by O.", "series": ["Metals through graphene with a six-atom hole (one ring) whose 6 rim atoms are replaced by O (the metal changes)", "In through openings in graphene (the opening changes)"], "method": "Plane-wave PAW DFT in our DFT code, with a smooth cutoff about 540 eV, Gaussian smearing of 0.05 eV, a dipole correction and a search for lower electronic states at each minimum and top. Structures, and every value that names no other method, are from r²SCAN+rVV10 on a shifted 2×2 k-mesh, at its own lattice constant. The values of HSE06+rVV10, rev-vdW-DF2, RPBE are single points at those structures, and not their own minima or saddles. HSE06's rVV10 has our DFT code's own fitted damping. RPBE has no dispersion. Each value under energies includes the change that r²SCAN+rVV10 gave on a shifted 4×4 k-mesh. The periodic cell is neutral, with one guest, and the sheet free-standing, with no substrate, metal film or field. Energies are static, with no zero-point or thermal terms, and with collinear spin and no spin–orbit coupling.", "search": "The learned potential PET-MAD-S 1.6 proposed the structures: it dropped the atom on up to ten spots of each face (or of one, where they're alike) and put it at 16 random places in the sheet, all within 3.4 Å of the defect's middle, and relaxed 3 ways through, of which 1 had its minima relaxed in DFT. The minima and tops given here were then relaxed in r²SCAN+rVV10, with every atom free and the cell fixed, the tops by a climbing elastic band. The atom was also dropped into the widest channel in r²SCAN+rVV10 itself. The path is the lowest over all those hops, which may be joined through copies by symmetry. Hops that looked far lower than the highest weren't climbed. No path was tried on which the atom stays behind in place of one of the sheet's, so a lower route may exist.", "lab_check": "The barriers are unchecked, as we found no measured one for a metal's passage through a known opening. Against related measurements, mostly on supported sheets or bulk crystals, r²SCAN+rVV10 missed two of our marks. Taking a top under the free atom's energy plus 0.3 eV as passable, it gave 4 of 5 reported outcomes (3 of them inferred with DFT's help), but not the only one that was blocked, Au at bilayer silica. For K on graphene it gave a binding 46% (0.46 eV) stronger, and a height just over 7% lower, than those on graphite, against marks of 25% and 7%. It met our marks on 6 bond lengths in graphene's holes (1.2% off on average; 4 are EXAFS fits of N-doped carbon powders) and on adatoms' sites and magnetism (5 of 6 right, but not Co's site).", "known_errors": "The search can miss a lower path or minimum. A second one, with other random starts and twice the effort, moved 5 of 58 random cases' barriers by over 0.1 eV: one down by 0.4 eV (53%), and four up by 8 to 14%. Another learned potential led DFT to a barrier over 0.1 eV lower in 2 of 27 (by 4 to 5%), and to such a deeper minimum in 1 of 28 (by 7% of its binding). Cells about twice as large moved 10 barriers by 0.05 eV on average (1.5% of their mean, but 45% of the smallest), and their binding energies by up to 7%, though the cases that depend most on the k-mesh weren't among them. In 4 cases VASP, on the same structures, differed by up to 0.02 eV in the barrier (at most 8%) and up to 0.13 eV in the binding energy (29% of that one).", "definitions": "A minimum counts if the guest has pulled none of the sheet's atoms from its place and lies within 4.2 Å of the defect's axis, or else only where no other was found. A landing is the lowest such one that an atom dropped from that side relaxed into, which can lie within the sheet, or at which the proposed paths stopped at over 0.5 Å from the middle on that side, if the way from there has the same top. A barrier is the path's top over that landing, so it leaves out the energy to get away again afterwards. The binding energy is the free atom's and the empty sheet's, less that of the deepest minimum that counts, which needn't lie on the path. A height is over the sheet's middle plane, as that lies about the atom. The solid metal is tetragonal In.", "empty_sheet": {"cell": "C60O6", "unstrained_lattice_constant_A": 2.455, "faces_are_alike": true, "widest_straight_channel_radius_to_the_nuclei_A": 2.83, "buckling_A": 0.0, "cell_moment_muB": {"r²SCAN+rVV10": 0.0, "HSE06+rVV10": 0.0, "rev-vdW-DF2": 0.0, "RPBE": 0.0}, "work_function_of_the_upper_face_eV": 4.06, "about": "This is the lowest form that was found from starts near the plain cut. One whose atoms have hopped to other sites could be lower.", "largest_move_as_the_opening_relaxed_A": 0.04}, "free_atom_moment_muB": {"r²SCAN+rVV10": 1.0, "HSE06+rVV10": 1.0, "rev-vdW-DF2": 1.0, "RPBE": 1.0}, "outcome": "In r²SCAN+rVV10 the opening holds the atom 0.3 eV more tightly than the perfect sheet does, so getting away costs more than passing.", "energies": {"barrier_from_above_eV": {"r²SCAN+rVV10": 0.01, "HSE06+rVV10": 0.0, "rev-vdW-DF2": 0.01, "RPBE": 0.04}, "binding_energy_eV": {"r²SCAN+rVV10": 1.21, "HSE06+rVV10": 1.15, "rev-vdW-DF2": 1.23, "RPBE": 0.49}, "top_over_the_free_atom_eV": {"r²SCAN+rVV10": -1.2, "HSE06+rVV10": -1.14, "rev-vdW-DF2": -1.22, "RPBE": -0.45}, "deepest_minimum_over_the_solid_metal_eV": {"r²SCAN+rVV10": 1.44}, "top_over_the_solid_metal_eV": {"r²SCAN+rVV10": 1.44}, "deepest_minimum_over_an_adatom_on_the_perfect_sheet_eV": {"r²SCAN+rVV10": -0.27, "HSE06+rVV10": -0.21, "rev-vdW-DF2": -0.29, "RPBE": -0.13}, "top_over_an_adatom_on_the_perfect_sheet_eV": {"r²SCAN+rVV10": -0.26, "HSE06+rVV10": -0.2, "rev-vdW-DF2": -0.28, "RPBE": -0.09}}, "agreement": {"barrier_from_above": "The 4 functionals span 0.04 eV, and agree on the sign.", "binding_energy": "The 4 functionals span 0.74 eV (61% of r²SCAN+rVV10's value), and agree on the sign.", "top_over_the_free_atom": "The 4 functionals span 0.77 eV (64% of r²SCAN+rVV10's value), and agree on the sign."}, "landing_from_above": {"height_A": 0.45, "nearest_neighbours_A": {"O": [2.85, 2.85, 2.85, 2.85, 2.85, 2.85]}, "guest_hirshfeld_moment_muB": 0.0, "guest_bader_charge_e": 0.91, "largest_move_of_a_sheet_atom_A": 0.03, "cell_moment_muB": {"r²SCAN+rVV10": 0.67, "HSE06+rVV10": 0.99, "rev-vdW-DF2": 0.0, "RPBE": 0.0}, "about_the_moments": "On the finer k-mesh r²SCAN+rVV10 gives the cell 0.0 μB, so these moments, and the splitting of any levels, come partly from the coarser one.", "work_function_of_the_upper_face_eV": 3.05}, "top_of_the_path": {"height_A": 0.0, "nearest_neighbours_A": {"O": [2.82, 2.82, 2.82, 2.82, 2.82, 2.82]}, "guest_hirshfeld_moment_muB": 0.0, "guest_bader_charge_e": 0.9, "largest_move_of_a_sheet_atom_A": 0.02, "cell_moment_muB": {"r²SCAN+rVV10": 0.67, "HSE06+rVV10": 0.99, "rev-vdW-DF2": 0.0, "RPBE": 0.0}, "about_the_moments": "On the finer k-mesh r²SCAN+rVV10 gives the cell 0.0 μB, so these moments, and the splitting of any levels, come partly from the coarser one.", "work_function_of_the_upper_face_eV": 3.11, "energy_of_bending_the_sheet_alone_eV": 0.09}, "path": {"about": "From above to below, in r²SCAN+rVV10, without the finer mesh. Energies count from the landing from above, and the images' include the smearing's entropy.", "steps": [{"minimum_eV": 0.0, "height_A": 0.45, "nearest_neighbours_A": {"O": [2.85, 2.85, 2.85, 2.85, 2.85, 2.85]}}, {"hop": "climbed", "top_eV": 0.01, "images_height_A": [0.45, 0.28, 0.0, -0.27, -0.45], "images_eV": [0.0, 0.0, 0.01, 0.0, 0.0], "images_cell_moment_muB": [0.7, 0.7, 0.7, 0.7, 0.7]}, {"minimum_eV": 0.0, "height_A": -0.45, "nearest_neighbours_A": {"O": [2.85, 2.85, 2.85, 2.85, 2.85, 2.85]}}], "crosses_this_far_from_the_axis_A": 0.0}, "structures": {"about": "Cartesian positions in Å, from r²SCAN+rVV10, of the guest and of 24 of the sheet's atoms about its way.", "cell": [[14.728, 0.0, 0.0], [-7.364, 12.755, 0.0], [0.0, 0.0, 14.0]], "empty": ["C -1.21 3.51 0.00", "O 0.00 2.83 0.00", "C 2.43 -2.80 0.00", "O 2.45 -1.41 0.00", "O 2.45 1.41 0.00", "C 3.64 0.70 0.00", "C 1.21 3.51 0.00", "C 2.43 2.80 0.00", "C 3.64 -0.70 0.00", "C -3.66 -3.53 0.00", "C -4.89 -1.40 0.00", "C -4.89 1.40 0.00", "C -3.64 0.70 0.00", "C -1.23 -4.93 0.00", "C -2.43 -2.80 0.00", "C -1.21 -3.51 0.00", "C -3.64 -0.70 0.00", "O -2.45 -1.41 0.00", "O -2.45 1.41 0.00", "C -3.66 3.53 0.00", "C -2.43 2.80 0.00", "C 1.23 -4.93 0.00", "O 0.00 -2.83 0.00", "C 1.21 -3.51 0.00"], "landing_from_above": ["In 0.00 0.00 0.46", "C -1.22 3.52 0.00", "O 0.00 2.82 0.01", "C 2.43 -2.82 0.00", "O 2.44 -1.41 0.01", "O 2.44 1.41 0.01", "C 3.66 0.70 0.00", "C 1.22 3.51 0.00", "C 2.43 2.82 0.00", "C 3.66 -0.70 0.00", "C -3.66 -3.53 0.00", "C -4.89 -1.41 0.00", "C -4.89 1.41 0.01", "C -3.66 0.70 0.01", "C -1.23 -4.94 0.01", "C -2.43 -2.82 0.01", "C -1.22 -3.51 0.01", "C -3.66 -0.70 0.01", "O -2.44 -1.41 0.02", "O -2.44 1.41 0.02", "C -3.66 3.53 0.01", "C -2.43 2.82 0.01", "C 1.23 -4.94 0.00", "O 0.00 -2.82 0.02", "C 1.22 -3.52 0.00"], "top_of_the_path": ["In 0.00 0.00 0.00", "C -1.22 3.52 0.00", "O 0.00 2.82 0.00", "C 2.43 -2.82 0.00", "O 2.44 -1.41 0.00", "O 2.44 1.41 0.00", "C 3.66 0.70 0.00", "C 1.22 3.52 0.00", "C 2.43 2.82 0.00", "C 3.66 -0.70 0.00", "C -3.66 -3.53 0.00", "C -4.89 -1.41 0.00", "C -4.89 1.41 0.00", "C -3.66 0.70 0.00", "C -1.23 -4.94 0.00", "C -2.43 -2.82 0.00", "C -1.22 -3.51 0.00", "C -3.66 -0.70 0.00", "O -2.44 -1.41 0.00", "O -2.44 1.41 0.00", "C -3.66 3.53 0.00", "C -2.43 2.82 0.00", "C 1.23 -4.94 0.00", "O 0.00 -2.82 0.00", "C 1.22 -3.52 0.00"]}, "run_times": ["relaxation with r²SCAN+rVV10 in our DFT code (2 atoms): 4 s on 8 vCPUs (AMD EPYC).", "starting structures, relaxed by the learned potential PET-MAD-S 1.6 (66 atoms): 47 s on 4 vCPUs (AMD EPYC).", "r²SCAN+rVV10 relaxations in our DFT code, with searches for lower electronic states, 7 runs (66 to 67 atoms): 65 to 235 s each on 16 vCPUs (AMD EPYC).", "a search for resting places and paths, by the learned potential PET-MAD-S 1.6 (67 atoms): 193 s on 8 vCPUs (AMD EPYC).", "r²SCAN+rVV10 climbing elastic band in our DFT code, with a search for lower electronic states at its top, 2 runs (67 atoms): 446 to 806 s each on 16 vCPUs (AMD EPYC).", "single points in our DFT code, with searches for lower electronic states, by r²SCAN+rVV10, rev-vdW-DF2, RPBE, 4 runs (1 to 67 atoms): 205 to 535 s each on 16 vCPUs (AMD EPYC, Intel Xeon).", "HSE06+rVV10 single point in our DFT code, started from r²SCAN+rVV10's, with searches for lower electronic states, 4 runs (1 to 67 atoms): 22 to 26 s each on one H200.", "single points in our DFT code, with searches for lower electronic states, by r²SCAN+rVV10 (66 atoms): 46 s on 16 vCPUs (AMD EPYC).", "r²SCAN+rVV10 relaxation of the solid metal in our DFT code (1 atoms): 36 s on 8 vCPUs (Intel Xeon)."]}